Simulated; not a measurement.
{"formula": "BaNiIrSi2", "space_group": "I-4m2", "property": "optical response and colour of a metal", "method": {"name": "r²SCAN", "program": "dft", "known_error": "In our tests on 21 metals, its reflectance near 633 nm missed the measured one by 4 percentage points in the median, but by 19 to 28 in copper, TiN and AuAl₂, and in an earlier test by 38 in VN."}, "notes": ["The spectrum is that of independent particles, without local fields or spin–orbit coupling. The free electrons' damping isn't calculated, but taken as 0.1 eV. The transitions between bands are smeared by 0.1 eV, and their lifetimes, which would smooth peaks and dips, are left out.", "A reflectance is a flat surface's at normal incidence, and the colour is that of its mirror reflection in daylight. They and ε are means over polarisations. The film is free-standing and has that mean ε, and the sunlight is AM1.5G. The sphere is far smaller than the wavelength, and a value for a range is a mean over photon energy.", "The lowest plasmon is taken as the first energy at which ε₁ rises through zero with an ε₂ under 2, or under 5 if that zero is sharp. The strongest peak of energy loss can lie far higher. Over 8 eV ε₁ often grazes zero, so the plasmon can be many eV wide, and another zero could have counted. Its energy hasn't been tested against measurement."], "values": {"unscreened_plasma_energy_of_free_electrons_eV": 3.59, "least_unscreened_plasma_energy_over_polarisations_eV": 2.1, "polarisation_of_plasmon_and_onset": "across c", "lowest_plasmon_eV": 12.0, "interband_onset_eV": null, "reflectance_percent": {"450 nm": 36, "550 nm": 47, "633 nm": 56, "650 nm": 57}, "permittivity_at_633_nm": {"ε1": -3.9, "ε2": 12}, "interband_ε2": {"0.5 eV": 57, "0.75 eV": 31, "1 eV": 22, "1.25 eV": 20, "1.5 eV": 22, "2 eV": 12, "3 eV": 9.2, "5 eV": 6.1}, "plasmonic_quality_−ε1/ε2_at_633_nm": 0.31, "colour_CIELAB": {"L*": 75, "a*": 5, "b*": 13, "C*": 14}, "sunlight_absorbed_by_an_opaque_piece_percent": 46, "daylight_through_a_10_nm_film_percent": 39, "width_of_hyperbolic_range_eV": 0.0, "absorption_of_a_small_sphere_in_water_um2_per_um3": {"400 to 700 nm": 23, "700 to 1350 nm": 6.5}, "mean_interband_ε2_from_800_to_2500_nm": 28}, "structure": {"cell": {"a": 3.966, "c": 12.82}, "sites": [["Ba", "2a", 0, 0, 0], ["Ni", "2c", 0, 0.5, 0.25], ["Ir", "2d", 0, 0.5, 0.75], ["Si", "4e", 0, 0, 0.3449]], "relaxed_in": "r²SCAN", "starting_structure": "a calculated one from the Alexandria database"}, "ground_state": {"method": "r²SCAN", "program": "dft", "energy_above_hull_meV_per_atom": 89, "magnetic_order": "none"}, "notes_on_the_results": {"notes": ["The free electrons' plasma energy is 3.59 eV (4.1 across c and 2.1 along c). The plasmon is given for light polarised across c, where the crystal conducts best. That polarisation's ε₁ first rises through zero at 1.29 eV, but with an ε₂ of 20 that is too damped to count as a plasmon. The lowest zero that is sharp, or has little loss, is the plasmon at 12.00 eV.", "Up to 8 eV, the mean ε₂ of the transitions between bands has a local peak of 5.9 at 7.2 eV. For light polarised across c, the ε₂ of the transitions between bands is already over 1 at 0.3 eV, the lowest energy that is looked at, so no onset is given. A clear window, in which it stays under 1 just above the plasmon, is looked for only where the plasmon lies under 5 eV.", "At 633 nm, by axis, ε is −1.6 + 15i across c and −8.4 + 8.0i along c. Depending on the polarisation, it reflects 51% across c and 67% along c, a contrast of 16 points.", "Between 0.5 and 5 eV, a small sphere of it in water absorbs with its most prominent peak at 2.35 eV, where its cross-section for each volume is 28 μm² per μm³ and ε is −1.1 + 4.5i for the polarisation that absorbs most. By 5 eV that cross-section has risen further, to 62. The sphere's plasmon needs ε₁ near −3.5 and a small ε₂.", "From 3.26 eV to 4.96 eV, ε₁ is negative for one polarisation and positive for another, and that is the widest of several such stretches. But to count as hyperbolic it has to be larger in size than ε₂ in both, and no such range is 0.05 eV wide. Within that stretch it comes nearest at 3.88 eV, where ε is −1.8 + 7.7i across c and 5.1 + 7.2i along c."]}, "run_times": {"this_property": ["r²SCAN single point with independent-particle optics (5 atoms, 576 k-points, 74 bands, k·p interpolation between the k-points): 99 s on 4 vCPUs (Intel Xeon)."]}}